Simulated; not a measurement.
{"film": "amorphous In–Ga oxide (In:Ga = 2:1)", "defect": "one added H", "method": "Plane-wave PAW DFT in VASP 6.6.1, with the potentials In_d, Ga_d_GW, Zn, O and H, at 450 eV, in a periodic amorphous cell of about 72 metal atoms, made self-consistent at the one k-point (¼, ¼, ¼). Each run begins with a rough one in PBEsol, which in a charged cell gives a BRMIX warning, as it starts from neutral atoms. Every run is a single point at a structure that r²SCAN relaxed in our DFT code, in a cell that a learned potential had quenched. A defect's structure is a minimum from a search about one site. It needn't be the lowest there, nor its charge the stable one. The cell has one defect for about 100 O, and a uniform background cancels any charge. Its O are matched to the perfect film's by the least movement, which also names any vacant site, and a distance from the defect is from the nearest of that site and its H. r²SCAN and LAK are meta-GGAs, and HSE06 is a screened hybrid. A shift is a core electron's binding energy, as XPS sees it, less its element's mean in the perfect cell. An initial-state shift has no hole, and is that of the depth of r²SCAN's 1s level, for the metals too. A shift with the hole comes from the cost in total energy of taking an electron from one atom's O 1s, In 3d, Ga 2p or Zn 2p shell and out of the cell, while the valence electrons relax, without spin, and the atoms and the other core electrons are held. That cost less the 1s level's depth is set against its mean over eight O, or two atoms of that metal, drawn at random from the perfect cell, and the difference is added to the initial-state shift. A defect's cell is aligned with the perfect one on the levels of the half of the atoms that lie furthest from the defect. The atoms described are any hydroxyl's O, the nearest metal to any H on metal and, where electrons are trapped, the nearby metal or pair of metals whose spheres gain most s electrons in r²SCAN. Beside an H, those must also match the metals that hold the electrons in our DFT code. If that leaves no O or no metal, the most changed one is added, which is that within 4 Å whose 1s level the defect moves most, up or down. In, Ga and Zn count as bonded to O within 2.65, 2.35 and 2.5 Å, and to H within 2.45, 2.2 and 2.25, and H to O within 1.3.", "film's_making": "The film is modelled by 8 cubic, periodic and stoichiometric cells of 180 atoms, with no surface and no hydrogen of their own. A learned potential cooled each from a melt, at 10 K/ps from 1,900 to 700 K, at no pressure. r²SCAN relaxed the cells to zero pressure, though a cube keeps a shear stress of about 1 GPa, and aged them: it put a vacancy (neutral, and +2) or a proton at each O, or a hydride beside each metal atom, relaxed, undid that and relaxed again, and kept any form that was over 0.04 eV lower with no O–O or metal–metal bond. A wider search can still find lower ones. A sputtered or ALD film isn't made so, and its structure may differ.", "known_errors": "An initial-state shift can have the wrong sign beside a defect: in our first 450 or so defects, r²SCAN's hole added 0.4 to 1.0 eV at a hydroxyl, and took 0.3 to 1.0 eV from a metal with trapped electrons, 0.2 ± 0.1 from a hydride's metal and 0.1 ± 0.2 from an O beside a vacancy. Beside a charged defect that was alone, with no free carriers, the shifts would be roughly 0.2 eV higher for each positive charge and lower for each negative one, which can be 100% of them, and that isn't added. The few drawn atoms leave the zero of the shifts with a hole unsure by about 0.04 eV, or 8% of a shift of 0.5 eV. In five defects' cells, a cutoff of 600 eV or four k-points moved r²SCAN's shifts by at most 0.01 eV, or 2% of their mean size. Between gases, such shifts were within about 5% of those of PySCF with all electrons, though each metal had only two or three gases. No larger cell was tried, and no second code has repeated a film.", "lab_check": "Against hydroxyls' measured O 1s shifts in eight crystalline hydroxides and oxyhydroxides, r²SCAN's were 14% (0.16 eV) off on average, mostly too small, which passes our bar of 25%. LAK's and HSE06's were 12% off. In amorphous InGaZnO₄, ZnGa₂O₄ and ZnAl₂O₄, seven separations of O 1s from a metal's line, less the same in that metal's own oxide, were 92% (0.23 eV) off in r²SCAN, which misses that bar, though the sources themselves scatter by 0.1 to 0.3 eV. The shifts of metal–metal bonds in GaSe and InSe had the right sign and were 33% too small, but are too few for a test. No shift at a vacancy or a hydride was checked.", "series": "XPS shifts: added H atoms in amorphous In–Ga oxide (In:Ga = 2:1)", "cell": {"name": "cell 8, site 176", "atoms_with_no_defect": "In48 Ga24 O108", "side_Å": 13.11, "film's_density_g/cm³": 6.44}, "charge": "−1", "hydrogen_is": "H on metal", "atoms_within_4_Å_of_the_defect_or_described_below,_by_their_numbers_in_this_cell,_xyz_in_Å": "H 180: 0.00 0.00 0.00; In 19: 1.42 -0.96 0.79; In 45: 0.88 1.56 -0.83; In 32: -2.17 -0.28 -0.66; O 153: -1.92 0.11 1.36; O 85: 1.19 -1.31 -1.58; O 100: 1.58 1.27 1.25; O 78: -1.11 1.60 -1.59; O 81: -1.54 -2.32 -0.71; Ga 56: -0.08 -2.60 -1.83; O 134: 0.75 -2.91 1.13; O 176: 0.85 -1.04 3.03; O 126: 2.61 1.10 -1.76; In 25: -0.02 2.65 2.04; O 91: 0.46 3.56 -0.39; O 174: -2.30 -0.49 -2.74; O 139: -1.75 3.05 0.89; O 159: 3.48 -1.00 0.41; Ga 62: -1.25 0.91 -3.35; Ga 50: -0.06 -2.63 2.77; Ga 51: -1.44 3.50 -0.91", "about_this_form": ["This form came from a search for H on metal, which usually isn't the lowest at this charge: in r²SCAN a hydroxyl beside a metal–metal bond is often lower."], "atoms": [{"line": "O 1s of atom 85", "is": "the most changed O within 4 Å", "neighbours_(and_how_many_O_each_metal_has)": "Ga at 1.83 Å (4 O), In at 2.10 Å (6 O), In at 2.40 Å (5 O)", "from_the_defect_Å": 2.37, "in_the_perfect_film": "Ga at 1.91 Å (4 O), In at 2.27 Å (6 O), In at 2.27 Å (5 O), In at 2.63 Å (5 O)", "moved_from_there_Å": 0.44, "initial-state_shift_in_r²SCAN_eV": -0.65, "of_which_the_change_from_the_perfect_film_eV": -0.96, "shift_with_the_hole_eV": {"r²SCAN": -0.73, "LAK": -0.73, "HSE06": -0.76}}, {"line": "In 3d of atom 19", "is": "the nearest metal to an H on metal", "neighbours": "O at 2.09, 2.09, 2.28, 2.31 and 2.40 Å; H at 1.89 Å; nearest metal Ga at 2.99 Å", "from_the_defect_Å": 1.89, "in_the_perfect_film": "O at 2.05, 2.08, 2.16, 2.27 and 2.29 Å; nearest metal Ga at 3.00 Å", "moved_from_there_Å": 0.16, "initial-state_shift_in_r²SCAN_eV": 0.17, "of_which_the_change_from_the_perfect_film_eV": -0.18, "shift_with_the_hole_eV": {"r²SCAN": 0.02, "LAK": 0.01, "HSE06": -0.02}}], "other_atoms_within_4_Å": {"columns": "the atom (and its neighbours), its distance from the defect in Å, its initial-state shift in r²SCAN, and the change in that from the perfect film, in eV", "rows": ["In 45 (4 O and 1 H, was 5 O) 1.97 0.29 -0.29", "In 32 (5 O and 1 H, was 5 O) 2.28 0.00 -0.08", "O 153 (In3) 2.36 -0.68 -0.23", "O 100 (In3Ga) 2.38 0.14 -0.67", "O 78 (In2Ga2) 2.51 0.46 -0.32", "O 81 (In2Ga) 2.88 -0.35 -0.08", "Ga 56 (4 O) 3.18 -0.39 -0.27", "O 134 (In2Ga) 3.20 -0.30 -0.10", "O 176 (In2Ga) 3.31 -0.16 -0.16", "O 126 (In3Ga) 3.33 0.06 -0.33", "In 25 (6 O) 3.35 0.16 0.11", "O 91 (In2Ga2) 3.61 -0.38 -0.17", "O 174 (In2Ga) 3.61 -0.31 -0.11", "O 139 (In3Ga) 3.63 -0.08 -0.03", "O 159 (In4) 3.64 0.09 -0.04", "Ga 62 (4 O) 3.69 -0.17 -0.13", "Ga 50 (4 O) 3.82 -0.30 -0.11", "Ga 51 (6 O) 3.89 0.00 -0.11"]}, "initial-state_shifts_in_r²SCAN_of_the_cell's_108_O": {"mean_change_from_the_perfect_film_of_the_12_within_4_Å_eV": -0.26, "greatest_eV": {"here": 0.66, "at_the_same_sites_in_the_perfect_film": 0.81}, "number_over_+0.8_eV": {"here": 0, "at_the_same_sites_in_the_perfect_film": 1}}, "rough_addition_to_the_shifts_beside_the_defect_if_it_were_alone,_with_no_background_or_free_carriers,_as_a_point_charge_in_the_film's_calculated_static_permittivity_eV": -0.17, "mean_seconds_for_one_hole_on_16_vCPUs,_with_the_last_two_starting_from_r²SCAN's_orbitals": {"the start in PBEsol": 224, "r²SCAN": 352, "LAK": 446, "HSE06": 2624}, "run_times": ["r²SCAN ground state, with core levels and field gradients, in VASP, 2 runs (180 to 181 atoms): 670 to 836 s each on 16 vCPUs (AMD EPYC, Intel Xeon).", "single points with a core hole in r²SCAN, then LAK, then HSE06, in VASP, 2 runs (181 atoms): 3,177 to 4,120 s each on 16 vCPUs (AMD EPYC).", "LAK ground state, with core levels and field gradients, in VASP (181 atoms): 689 s on 16 vCPUs (Intel Xeon).", "HSE06 ground state, with core levels and field gradients, in VASP (181 atoms): 2,446 s on 16 vCPUs (AMD EPYC)."]}